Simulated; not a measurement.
{"formula": "CoRh2Zn", "space_group": "P4/mmm", "property": "magnetocrystalline anisotropy and orbital moments", "method": {"name": "r²SCAN with spin–orbit coupling, in the projected form, by second variation, summed by tetrahedra", "program": "dft", "known_error": "On 20 ferromagnetic metals in our tests, given their measured structures and orders, it had the measured easy direction for 16 and the anisotropy constant within a factor of two for 10, but another order can reverse its sign. r²SCAN has no unique form for spins that can tilt. On 60 random magnets with small cells, in the DFT code but with smearing, older PAW data and coarser k-meshes, the spin–orbit part in its multicollinear form, which we trust less, differed from the projected form's by a median of 21%, and had the other sign for 6. In the projected form, second variation came within 10% of self-consistent runs for 56 of the 58 of those that had both."}, "notes": ["The anisotropy field is 2K/M, the magnetic hardness is √(K/μ₀M²), and the bound on the energy product is for a coercivity as large as that field.", "The anisotropy is for 0 K, and includes the dipolar energy. We haven't tested the orbital moments against measurements.", "The remaining notes are on the crystal's structure and ground state.", "r²SCAN puts the magnetic metals Cr, Fe and Co too low in energy beside many of their compounds, so one that has been made can seem unstable, most of all where that element is among its competing phases.", "r²SCAN can give a metal moments that are too large, or that the real one lacks, and can choose the wrong order."], "caution": "The crystal's structure or ground state is in some doubt; see the notes after the results.", "structure": {"cell": {"a": 2.985, "c": 5.922}, "sites": [["Co", "1a", 0, 0, 0], ["Rh", "2h", 0.5, 0.5, 0.2434], ["Zn", "1b", 0, 0, 0.5]], "relaxed_in": "r²SCAN", "starting_structure": "a calculated one from the Alexandria database"}, "values": {"anisotropy_constant_MJ_per_m3": 0.97, "anisotropy_energy_meV_per_magnetic_atom": 0.32, "easy_axis": "c", "direction_is_clear_of_the_k_point_error": true, "anisotropy_field_T": 2.9, "magnetic_hardness_parameter": 1.3, "bound_on_the_energy_product_kJ_per_m3": 144, "spin_magnetisation_T": 0.85, "orbital_moments_μB": {"spins along c": {"Co": 0.069, "Rh": 0.07}, "spins along a": {"Co": 0.075, "Rh": 0.062}}}, "ground_state": {"method": "r²SCAN", "program": "dft", "energy_above_hull_meV_per_atom": 16, "magnetic_order": "ferromagnetic"}, "notes_on_the_results": {"notes": ["Spin–orbit coupling is added to the collinear state by second variation. In r²SCAN the spin moments within atomic spheres are Co 2.44, Rh 0.77 μB. The magnetic atoms are taken to be those of Co.", "The easy axis is c. Spins at right angles to it, along a, cost 0.320 meV per magnetic atom more, so K = 0.97 MJ/m³, to within about 0.05 from the k-points and how they are summed.", "In meV per magnetic atom, the energy along a less that along c is made of +0.346 from spin–orbit coupling in second variation with smearing, +0.017 from removing the smearing and −0.044 from the dipolar fields between the atoms (without a sample's shape). Half the change in each element's spin–orbit energy is Co −0.113, Rh +0.451, Zn +0.002. That splits what two elements cause together equally between them, and would add up to the first part if second order were exact.", "Orbital moments are means over a site's atoms, projected on orthogonalised (Löwdin) atomic orbitals, in second variation, and positive where parallel to the atom's spin.", "The dipolar part is summed over the spin density of the run without spin–orbit coupling. It leaves out each atom's field on itself, taking an atom to be all the points that lie nearest to it. With touching spheres as the atoms, it would be −0.043 meV per magnetic atom, in place of −0.044.", "In its projected form, r²SCAN sees the spin density only along the direction that is being tested, so a tilt of the spins away from that direction has no exchange field.", "The finest k-mesh has 31,941 points. The directions' energies are summed on it by tetrahedra, which have no smearing but converge more slowly with the k-mesh. The density, the spin and orbital moments and the elements' shares have a Gaussian smearing of 0.1 eV. The PAW data and the cutoff, of 561 eV, are the defaults of the DFT code.", "The remaining notes are on the crystal's structure and ground state.", "The ground state leaves out spin–orbit coupling, which is strong on Rh, and can change or remove the moments, and with them the order and any gap."]}, "run_times": {"this_property": ["r²SCAN single point (4 atoms, 1,183 k-points, spin-polarised): 31 s on 4 vCPUs (Intel Xeon).", "NumPy and SciPy, dipolar sum over the spin density: 3 s on 4 vCPUs (Intel Xeon).", "r²SCAN single point with force-theorem magnetic anisotropy, continued from the converged state, 2 runs (4 atoms, 1,183 k-points, spin-polarised): 3.8 min (9,464-point k-mesh for the non-self-consistent bands) and 7.0 min (31,941-point k-mesh for the non-self-consistent bands) on 4 vCPUs (Intel Xeon).", "Together these used 45 vCPU-minutes."]}}